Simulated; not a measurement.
{"formula": "Sr2PtAg", "space_group": "Amm2", "property": "relaxed structure and formation energy", "method": {"name": "r²SCAN", "program": "our DFT code", "known_error": "On alloys and other crystals with few anions or none in our tests, it missed measured formation enthalpies by 0.05 eV per atom and volumes by 1.5% on average. Its competing phases and elements may have used any of our builds. Put on one zero, their energies agreed within 0.13 meV per atom in nine of ten, but about one magnetic run in fifty ended in another state."}, "notes": ["A learned potential took the relaxation's first steps, and DFT finished it. No distortion of lower symmetry was looked for, except any that an order of spins or orbitals brings, so the crystal may be unstable against one.", "The values with spin–orbit coupling rest on a further run, with no atom moved. All the others leave it out. In our tests on six compounds, our DFT code and VASP differed by 0.01 eV per atom on average in the coupling's effect on the formation energy.", "The hull is built from a list of measured and predicted phases of these elements, in the same method. Most of those were relaxed by a learned potential and then loosely by DFT, which in a few left the potential's cell as it was.", "In our tests the cohesive energies of 22 transition metals missed by 0.4 eV per atom on average, and a compound carries its elements' errors in proportion.", "The states at the Fermi level are averaged over about 0.1 eV.", "A label such as Sr1 counts that element's sites, in the structure's order.", "The formation energy is relative to fcc Sr (ferromagnetic in r²SCAN, unlike the real metal; the moments lower that metal by about 8 meV per Sr atom), fcc Pt and fcc Ag."], "caution": "Some of these results are doubtful; see the notes after them.", "values": {"formation_energy_eV_per_atom": -0.603, "energy_above_hull_meV_per_atom": 18, "cohesive_energy_eV_per_atom": 3.64, "band_gap_eV": 0.0, "states_at_fermi_level_per_eV_per_atom": 0.41, "unenhanced_sommerfeld_coefficient_mJ_per_K2_per_mol_of_atoms": 0.97, "density_g_per_cm3": 6.96, "volume_Å3_per_atom": 28.51, "magnetic_order": "none", "formation_energy_with_spin_orbit_eV_per_atom": -0.57, "band_gap_with_spin_orbit_eV": 0.0, "states_at_fermi_level_with_spin_orbit_per_eV_per_atom": 0.42, "dimensions_of_bonding": 3, "is_polar": true, "nearest_neighbours_Å": {"Pt–Ag": 2.83, "Sr–Ag": 3.21, "Sr–Pt": 3.25}, "neighbours": {"Sr1": "3 Pt (2 at 3.26 and 1 at 3.28 Å), 4 Ag at 3.26 Å and 6 Sr (2 at 3.94 and 4 at 4.05 Å)", "Sr2": "3 Ag (2 at 3.21 and 1 at 3.35 Å), 4 Pt at 3.25 Å and 6 Sr (2 at 3.94 and 4 at 4.05 Å)", "Pt": "2 Ag at 2.83 Å (110° apart) and 7 Sr (4 at 3.25, 2 at 3.26 and 1 at 3.28 Å)", "Ag": "2 Pt at 2.83 Å (110° apart) and 7 Sr (2 at 3.21, 4 at 3.26 and 1 at 3.35 Å)"}, "lowest_mixture_of_other_formulas": [{"formula": "Sr3Pt2", "space_group": "R-3", "share_of_atoms": 0.625, "formation_energy_eV_per_atom": -0.808, "structure_is_from": "the Materials Project"}, {"formula": "SrAg2", "space_group": "Imma", "share_of_atoms": 0.375, "formation_energy_eV_per_atom": -0.287, "structure_is_from": "the Materials Project"}], "energy_above_that_mixture_meV_per_atom": 10}, "structure": {"cell": {"a": 4.619, "b": 4.314, "c": 11.446}, "sites": [["Sr", "2a", 0, 0, 0], ["Sr", "2b", 0.5, 0, 0.2789], ["Pt", "2a", 0, 0, 0.7137], ["Ag", "2b", 0.5, 0, 0.5714]], "relaxed_in": "r²SCAN", "before_relaxation": {"source": "a calculated one from the Alexandria database", "space_group": "Amm2", "cell": {"a": 4.675, "b": 4.309, "c": 11.517}, "sites": [["Sr", "2a", 0, 0, 0], ["Sr", "2b", 0.5, 0, 0.2786], ["Pt", "2a", 0, 0, 0.7147], ["Ag", "2b", 0.5, 0, 0.5695]]}}, "notes_on_the_results": {"notes": ["The crystal lies 18 meV per atom above another structure of this formula, one from OQMD in space group P2_1/m. That structure has a formation energy of −0.621 eV per atom and 28.5 Å³ per atom, and is listed with 8 atoms in its primitive cell. On its own mesh of k-points, that structure's gap is zero in r²SCAN.", "No lower state came from starting with parallel spins."]}, "run_times": {"relaxation_and_ground_state": ["The learned potential PET-MAD, first guess at the structure, which DFT may not use (4 atoms): 9 s on 4 vCPUs (Intel Xeon).", "Our DFT code, r²SCAN single point, 4 runs (4 atoms): from 9 s (270 k-points, light settings) to 15 s (270 k-points, spin-polarised, light settings) on 4 vCPUs (AMD EPYC), summing to 48 s.", "Our DFT code, r²SCAN relaxation (4 atoms, 320 k-points, 5 steps): 17 s on 4 vCPUs (AMD EPYC).", "Our DFT code, r²SCAN relaxation (4 atoms, 1,920 k-points, 6 steps): 25 s on 16 vCPUs (AMD EPYC).", "Our DFT code, r²SCAN single point with band energies (4 atoms, 420 k-points, bands at 318 k-points): 19 s on 4 vCPUs (AMD EPYC).", "Our DFT code, r²SCAN single point with density of states (4 atoms, 1,500 k-points): 39 s on 4 vCPUs (AMD EPYC).", "Our DFT code, r²SCAN+SOC single point with density of states (4 atoms, 1,500 k-points): 43 s on 16 vCPUs (AMD EPYC).", "Together these used 27 vCPU-minutes."]}}